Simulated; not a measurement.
{"formula": "Lu5Ru2O12", "space_group": "C2/m", "property": "band gap", "method": {"name": "HSE06, without phonons or spin–orbit coupling", "program": "dft", "known_error": "In our one test on a magnet of a 4d or 5d metal HSE06's gap was about 2 eV wider than the measured one, and in 44 magnetic insulators of 3d metals it missed by 0.7 eV on average."}, "notes": ["Whether the gap is direct is judged in the zone of the magnetic cell, which is twice as large as the crystal's primitive cell and folds its bands.", "An atomic sphere holds only a third to three quarters of a 4d or 5d ion's spin.", "The remaining notes are on the crystal's structure and ground state.", "r²SCAN can choose the wrong magnetic order, or give one to a crystal that really has none."], "caution": "Some of these results are doubtful; see the notes after them.", "values": {"band_gap_eV": 1.4, "gap_type": "indirect", "least_direct_gap_eV": 1.47, "sizes_of_the_largest_moments_within_atomic_spheres_μB": {"Ru": 1.4, "O": 0.23}}, "structure": {"cell": {"a": 12.175, "b": 5.56, "c": 7.276, "beta": 107.69}, "sites": [["Lu", "2a", 0, 0, 0], ["Lu", "4i", 0.3015, 0, 0.1411], ["Lu", "4i", 0.3128, 0, 0.6732], ["Ru", "4h", 0, 0.2207, 0.5], ["O", "4i", 0.0018, 0, 0.2952], ["O", "4i", 0.4988, 0, 0.3203], ["O", "8j", 0.1524, 0.252, 0.072], ["O", "8j", 0.1669, 0.2515, 0.5865]], "relaxed_in": "r²SCAN", "starting_structure": "a guess, made by putting other elements into another crystal's structure, and relaxing or resizing it with learned potentials"}, "ground_state": {"method": "r²SCAN", "program": "dft", "energy_above_hull_meV_per_atom": 0, "band_gap_eV": 0.39, "magnetic_order": "antiferromagnetic"}, "notes_on_the_results": {"notes": ["HSE06 was started in more than one way, since it can stay in whichever state of an open shell it begins with.", "The run that is given began from a filling of the orbitals that a search in PBEsol+U had found, with a U on the d or f orbitals in its semilocal first stage alone.", "It ends 5.2 meV per atom below the state that HSE06 reaches from r²SCAN's moments alone, on the same structure.", "Its moments differ in size from r²SCAN's: 1.40 μB on one Ru, against 0.80.", "HSE06 can hold up moments and open a false gap in a compound of a 4d or 5d metal that is really a metal, as many ruthenates and molybdates are.", "The remaining notes are on the crystal's structure and ground state.", "The ground state leaves out spin–orbit coupling, which is strong on Ru, and can change or remove the moments, and with them the order and any gap."]}, "run_times": {"this_property": ["HSE06 single point with band energies (38 atoms, 18 k-points, bands at 4 k-points, spin-polarised): 95 s on 32 vCPUs (AMD EPYC).", "PBEsol+U single point (38 atoms, 8 k-points, spin-polarised): 53 s on 4 vCPUs (Intel Xeon).", "PBEsol+U single point, 3 runs (38 atoms, 8 k-points, spin-polarised): 20 to 47 s each on 16 vCPUs (Intel Xeon), summing to 99 s.", "PBEsol+U search for the lowest filling of the orbitals (38 atoms, 8 k-points, spin-polarised, light settings): 8.7 min on 4 vCPUs (Intel Xeon).", "HSE06 single point with band energies (38 atoms, 18 k-points, bands at 4 k-points, spin-polarised): 9.1 min on 32 vCPUs (Intel Xeon).", "Together these used 6.8 vCPU-hours."]}}